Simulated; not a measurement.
{"formula": "SrMnF5", "space_group": "C2/c", "property": "magnetic ordering temperature, exchange couplings and magnons", "method": {"name": "r²SCAN+U (U = 1.7 eV on Mn) fit to collinear orders' energies, with a classical Monte Carlo", "program": "The DFT code and UppASD 6.0.2", "known_error": "On oxides and fluorides with a U it was mostly too low, and came within a quarter of the measured ordering temperature for 7 of 9 in our first test but only 1 of 11 in a second, where it gave 0.1 to 2 times the measured one, and it was far too high for a ferromagnetic iodide."}, "notes": ["These values belong to the calculated collinear order, which may well not be the real one, and another order would have others.", "The couplings are from the energies of collinear orders, with the relaxed crystal held. 16 runs were made, in cells of up to 28 atoms. The k-meshes have 24 to 45 points.", "The magnons are from linear spin-wave theory without anisotropy.", "The Curie–Weiss temperature is much rougher than an ordering temperature, and can have the wrong sign where couplings compete.", "A coupling's neighbours are the number of such pairs that an atom of its first site has, on average.", "With the same couplings, quantum spins S would have mean-field and Curie–Weiss temperatures (S + 1)/S times as large as these classical ones.", "With a U the couplings and magnons may still be too strong. Classical spins order too low, which can hide that in the temperature.", "The remaining notes are on the crystal's structure and ground state.", "In our tests on five chlorides and bromides, the gap in r²SCAN with a U was up to 1.5 eV too narrow. We have tested no fluoride, whose gap may be several eV too narrow.", "r²SCAN+U can choose the wrong magnetic order, or give one to a crystal that really has none."], "caution": "Some of these results are doubtful; see the notes after them.", "values": {"neel_temperature_K": null, "mean_field_temperature_K": 55, "curie_weiss_temperature_K": -54, "model_keeps_the_order": true, "magnon_bandwidth_meV": 7.2, "fastest_magnon_speed_km_per_s": 4.0, "slowest_magnon_speed_km_per_s": 0.06, "mean_spins_with_what_they_induce_μB": {"Mn": 4.0}, "chief_couplings": [{"pair": "Mn–Mn", "distance_Å": 3.73, "neighbours": 2, "spins": "opposed", "J_meV": -7.03}, {"pair": "Mn–Mn", "distance_Å": 5.37, "neighbours": 2, "spins": "parallel", "J_meV": 0.03}, {"pair": "Mn–Mn", "distance_Å": 5.37, "neighbours": 2, "spins": "parallel", "J_meV": 0.0}, {"pair": "Mn–Mn", "distance_Å": 6.21, "neighbours": 4, "spins": "opposed", "J_meV": 0.02}, {"pair": "Mn–Mn", "distance_Å": 6.25, "neighbours": 2, "spins": "parallel", "J_meV": 0.05}, {"pair": "Mn–Mn", "distance_Å": 6.68, "neighbours": 2, "spins": "opposed", "J_meV": -0.01}, {"pair": "Mn–Mn", "distance_Å": 7.46, "neighbours": 2, "spins": "parallel", "J_meV": -0.01}]}, "structure": {"cell": {"a": 6.249, "b": 8.725, "c": 7.459, "beta": 100.32}, "sites": [["Sr", "4e", 0, 0.3832, 0.25], ["Mn", "4a", 0, 0, 0], ["F", "4e", 0, 0.1064, 0.25], ["F", "8f", 0.1128, 0.1778, 0.6062], ["F", "8f", 0.2048, 0.4382, 0.995]], "relaxed_in": "r²SCAN+U (U = 1.7 eV on Mn)", "starting_structure": "a calculated one from the Alexandria database"}, "ground_state": {"method": "r²SCAN+U", "program": "dft", "energy_above_hull_meV_per_atom": 10, "magnetic_order": "antiferromagnetic"}, "notes_on_the_results": {"notes": ["They are fitted to E = −Σ J e·e over pairs of unit vectors, so a positive J favours parallel spins. There are 7 couplings, out to 7.5 Å, which take in those of longer bonds. The fit has no separate term for one bond within that reach, at 6.85 Å, so its coupling is either missing or taken in by others. The fit misses the energies by 0.00 meV per spin, where those energies span 14 meV per spin.", "All of one atom's couplings add up to: Mn +14.2 meV. In such a sum each counts as positive where it favours this order. In the model, parallel spins lie 14 meV per spin above this order, with the structure held.", "In the model this order is stable against every small turn, so no spiral, canting or other order lies lower.", "In a classical Monte Carlo (UppASD) it orders at 5.1 K, against 55 K in mean field. Its couplings of over a twentieth of the strongest join the spins only into chains. The Monte Carlo's figure then rests on what little holds the order together, and on the shape of the sample that was simulated, so it isn't given as a value. Whether and where the real crystal orders would also depend on quantum fluctuations and on the anisotropy, which is left out.", "The remaining notes are on the crystal's structure and ground state.", "The crystal lies 10 meV per atom above another structure of this formula, one built by analogy with a form of CaMnF₅, in space group C2/c too but with its atoms arranged differently."]}, "run_times": {"this_property": ["r²SCAN+U single point, 2 runs (14 atoms, 45 k-points, spin-polarised): 13 to 16 s each on 4 vCPUs (AMD EPYC).", "r²SCAN+U single point, 14 runs (28 atoms, spin-polarised): from 9 s (24 k-points) to 22 s (36 k-points) on 16 vCPUs (AMD EPYC), summing to 3.0 min.", "UppASD, classical Heisenberg Monte Carlo temperature scan with the model's ground state and spin waves (2 spins and 16 couplings per cell, supercells of some thousands of spins): 28 s on 16 vCPUs (Intel Xeon).", "Together these used 58 vCPU-minutes."]}}